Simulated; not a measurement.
{"formula": "Fr2LiYbI6", "space_group": "Fm-3m", "property": "Bader charges", "method": {"name": "r²SCAN+rVV10, with Bader's analysis of the density", "program": "our DFT code", "known_error": "In our tests on over 100 crystals, our DFT code's and VASP's mean charges of an element differed by 0.01 e in the median, and by about 0.3 e at most, in perchlorates, where our DFT code's match a calculation with all the electrons."}, "notes": ["A Bader charge is not an oxidation state: in a salt it's usually smaller, and in an alloy it also counts how the atoms share the space.", "Our own script averages the atoms' charges, and gives any maximum of the density on a bond between two like atoms of a non-metal or metalloid to those atoms.", "Electrons between the atoms, as in an electride, count as an atom's unless the density has a maximum there.", "The values leave out spin–orbit coupling.", "The remaining notes are on the crystal's structure and ground state.", "Nearly all the compounds of Fr from which the hull is built are copies of like elements' compounds, so a missing competing phase is likelier than usual.", "r²SCAN binds trivalent Yb too weakly, by about 0.6 eV for each Yb atom beyond its usual error, and divalent YbCl₂ by 0.4, in our tests against measurement. It also puts Yb's filled 4f levels too high, which narrows the gap of a compound of divalent Yb or closes it.", "r²SCAN+rVV10 can give a metal moments that are too large, or that the real one lacks, and can choose the wrong order."], "caution": "The crystal's structure or ground state is in some doubt; see the notes after the results.", "structure": {"cell": {"a": 11.854}, "sites": [["Fr", "8c", 0.25, 0.25, 0.25], ["Li", "4a", 0, 0, 0], ["Yb", "4b", 0.5, 0.5, 0.5], ["I", "24e", 0.2479, 0, 0]], "relaxed_in": "r²SCAN+rVV10", "starting_structure": "a guess, made by putting other elements into another crystal's structure, with its cell estimated from like compounds, by learned potentials and a fit to DFT's volumes"}, "values": {"mean_charges_e": {"Fr": 0.85, "Li": 0.91, "Yb": 1.77, "I": -0.73}, "mean_basin_volumes_Å3": {"Fr": 45.6, "Li": 4.1, "Yb": 15.9, "I": 50.9}}, "ground_state": {"method": "r²SCAN+rVV10", "program": "our DFT code", "energy_above_hull_meV_per_atom": 0, "magnetic_order": "ferromagnetic", "kind_of_order_is_decided_in_this_method": false}, "notes_on_the_results": {"notes": ["The remaining notes are on the crystal's structure and ground state.", "The magnetic order is undecided, since the lowest states are too close to rank with confidence. The spins lie 8.3 Å or more apart and hardly couple, so they would be paramagnetic at all but the lowest temperatures.", "A distortion to a lower symmetry strains the crystal by up to 1.0%, which is averaged out in the structure that is given.", "With an open 4f shell on Yb, the crystal may really have a gap: in our tests r²SCAN left none in NaYbS₂, to which HSE06 gave 2.2 eV."]}, "run_times": {"this_property": ["Our DFT code, r²SCAN+rVV10 single point with Bader charges (10 atoms, 6×6×6 k-mesh, spin-polarised): 43 s on 16 vCPUs (AMD EPYC)."]}}